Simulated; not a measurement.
{"film": "amorphous In–Ga–Zn oxide (In:Ga:Zn = 1:3:6)", "defect": "one F in place of an O", "series": "F atoms in place of O in amorphous In–Ga–Zn oxide (In:Ga:Zn = 1:3:6), from site to site", "method": "Plane-wave PAW DFT in our DFT code, at the one k-point (¼, ¼, ¼) and at the film's own fixed lattice. r²SCAN found the structures, with the middle of a smooth cutoff at 330 eV in the searches and then at 540 eV. HSE06, DD-PBE0 and HISS are single points at those structures, at 510 eV. DD-PBE0 has 1/ε∞ = 0.288 of exact exchange, by the film's calculated ε∞, and HISS is a double range-separated hybrid. An even number of electrons was relaxed without spin, and then tested for a lower magnetic state in r²SCAN, but not in the hybrids. \"HSE06, relaxed\" is no single point, but has each structure converged again in HSE06. At each charge DFT relaxed starting structures about the site. Where a first round of those gave a form of the wanted sort, with an even number of electrons, a learned potential proposed more. The lowest form of that sort was taken, which needn't be the lowest in the cell. Where hops were searched, it then settled, step by step, into any lower minimum that it reaches with its charge kept, either over less than 0.2 eV or, if that minimum is no hop away, by a way no higher than its lowest hop. The film wasn't annealed about it. At +1 it's the ion F⁻ at the chosen O's site, or within 2.5 Å of it. At −1, r²SCAN searched for a form that traps two further electrons on metals, of which one lies within 4.2 Å of that site or of the ion. Where there is none, or the level (+1/−1) lies over the conduction edge, it's a shallow donor as far as this search shows, and any such trap is at most metastable. Its starts had the ion at or beside its site, so that form and level are for an ion that has had no time to diffuse away. Parting into a neutral vacancy and a distant ion is often lower, and is estimated apart, where both were calculated. That adds the vacancy's formation energy to that of the added ion that is its cell's lowest in r²SCAN, with no interaction or barrier. Charge 0 wasn't searched, since all three traps of one electron that we tested gave it to the band in a larger cell. A formation energy has the Fermi level at the same method's conduction edge, counts F from ½F₂ and O from ½O₂ at rest, and has Kumagai and Oba's correction for a charge's images. A level (q/q′) is the Fermi level at which those charges' lowest forms tie. Unless they say otherwise, levels are counted from the same method's conduction edge in the perfect cell, with its atoms at rest, so a positive one is in the band. The valence edge is that cell's highest filled level, and a level under it means that the holes would rather be in the band. Two charges' forms may lie at different places, and what is calculated from both then includes the energy of that move. The edges are from a 2×2×2 mesh through Γ. Electrons that spread over more than a quarter of the atoms are the band's, and give no value. Atoms' charges and spins, lengths and harmonic wavenumbers are r²SCAN's, the last with all but the defect's own atoms held. A free energy adds the ideal gases, those atoms' modes and an O₂'s spin states, less the chosen O's three modes for each O of the film that those atoms include or replace, and no other change in the film's vibrations or edges. To see whether the glass itself had relaxed, each of r²SCAN's forms was undone and relaxed, which can miss a gain. A form one hop away wasn't, and may include one. It's the end of a hop that was recorded, and others may end lower. In, Ga and Zn count as bonded to O, F or N within 2.65, 2.35 and 2.5 Å, and to Cl within 0.35 more. Two anions are bonded within 2.1 Å, or 2.3 with Cl. A metal's count of O leaves out an added O₂. Its bond to O is broken or made if it passes that length by 0.15 Å on both sides. Coordinates are in Å from the middle of the defect's anions, or from the O that has most of a lone hole, as are a form's distances to the chosen site and to other forms. The film's change leaves out any atom that is added or taken out, with its bonds.", "film's_making": "The film is modelled by 8 cubic, periodic and stoichiometric cells of 154 atoms, with no surface and no hydrogen of their own. A learned potential cooled each from a melt, at 10 K/ps from 1,900 to 700 K, at no pressure. r²SCAN relaxed the cells to zero pressure, though a cube keeps a shear stress of about 1 GPa, and aged them: it put a vacancy (neutral, and +2) or a proton at each O, or a hydride beside each metal atom, relaxed, undid that and relaxed again, and kept any form that was over 0.04 eV lower with no O–O or metal–metal bond. A wider search can still find lower ones. A sputtered or ALD film isn't made so, and its structure may differ.", "known_errors": "At 30 sites of ten such defects in three compositions, r²SCAN's search was repeated with up to twice the starts and other random shakes. Of their 55 forms, 51 kept their energy within 0.05 eV. The other four differed by 0.3 to 0.5 eV (20 to 35% of r²SCAN's mean gap), two each way, so a search can miss a lower form. The two that fell were among the five traps beside F or Cl, so the level (+1/−1) may well be too high, there by 0.15 eV. In cells four times as large, relaxed again in r²SCAN at the lower cutoff and with no new search, 55 formation energies moved by 0.13 eV, and 39 levels by 0.12 (root mean squares; both about 9% of that gap). Those of charged added O, of two holes and of two trapped electrons moved by up to 0.5. At the same structures, 16 r²SCAN levels differed in VASP by 0.04 eV, and 47 formation energies by 0.08 (root mean squares; 3 and 6% of that gap). From each method's conduction edge, 27 two-electron levels of added O, and of N, F or Cl in an O's place, lay on average 0.60 eV higher in r²SCAN than in the RPA with G₀W₀'s edge, and 0.42 higher in HSE06 (20 and 14% of G₀W₀'s gap). DD-PBE0's and HISS's differed from the RPA's by 2 and 4% of it (root mean squares).", "lab_check": "No energy or level of this defect in an amorphous film was compared with a measurement, so those and their trends with composition are unchecked. In crystals, the enthalpies of making ZnF₂ and GaF₃ from their metals' oxides and F₂, with O₂ given off, were compared with measured ones, at 298 K and with r²SCAN's harmonic modes. HSE06's were 2.5% off (0.05 eV for each F; a root mean square), within our bar of 0.2 eV, r²SCAN's and DD-PBE0's 3%, and HISS's 6%. In crystalline In₂O₃ and ZnO, r²SCAN's search found no form that traps further electrons. That agrees with measured films of In₂O₃ and (Mg,Zn)O, in which F is a shallow donor, though most of their F gives no carrier. HSE06's gap of amorphous InGaZnO₄ is 21% under measured ones, and DD-PBE0's and HISS's are 8 to 9% over.", "cell": {"atoms": "In7 Ga21 Zn42 O84", "side_Å": 12.53, "film's_density_g/cm³": 5.44}, "site": "cell 3, site 120 (GaZn3), an O that was chosen at random, apart from its cell's others", "that_O_in_the_perfect_film": {"its_metals_(and_how_many_O_each_has)": "Ga at 1.84 Å (4 O), Zn at 1.99 Å (5 O), Zn at 2.01 Å (4 O), Zn at 2.07 Å (4 O)", "Bader_charge_e": -1.31, "electron's_potential_energy_over_the_mean_at_O_eV": -0.13, "atoms_within_3.5_Å_of_it_xyz": "O 0.00 0.00 0.00; Ga 1.57 0.96 -0.08; Zn -1.22 1.57 0.08; Zn 0.01 -1.47 1.38; Zn -1.08 -0.68 -1.63; O 0.75 2.64 -0.06; O -2.55 0.41 -1.04; O 2.29 0.75 -1.77; O 0.58 -0.40 2.93; O 1.12 -2.77 0.52; O 2.74 0.50 1.37; O -1.86 -1.90 1.62; O -1.41 -2.51 -1.25; O -0.31 0.04 -3.22; Zn 0.74 -3.02 -1.31; O -0.94 2.30 2.30"}, "cell's_gap_eV": {"r²SCAN": 1.51, "HSE06": 2.72, "DD-PBE0": 3.8, "HISS": 3.64, "HSE06, relaxed": 2.77}, "calculated_static_permittivity_in_the_correction": 11.7, "charges": [{"charge": "+1", "starting_structures": "24", "it_is": "a fluoride ion", "its_anions": [{"atom": "F", "its_metals_(and_how_many_O_each_has)": "Ga at 1.96 Å (4 O), Zn at 2.21 Å (4 O), Zn at 2.30 Å (3 O)", "Bader_charge_e": -0.8}], "from_the_chosen_site_Å": 0.23, "film's_change": {"furthest_move": "O by 0.72 Å", "move_over_0.5_Å": "1 O and 1 Zn", "bonds_made": "1 Zn–O"}, "atoms_within_3.5_Å_xyz": "F 0.00 0.00 0.00; Ga 1.55 1.20 -0.08; Zn -1.46 1.66 0.06; Zn -1.40 -0.72 -1.68; O 0.31 2.60 -0.13; Zn -0.20 -1.92 1.83; O 2.05 0.70 -1.79; O -2.68 0.46 -0.91; O 2.55 0.56 1.40; O 0.36 -0.42 2.93; O 0.89 -2.81 0.55; O -0.56 0.05 -3.17; O -2.11 -1.85 1.60; O -1.66 -2.51 -1.24; Zn 0.49 -3.01 -1.28; O -1.19 2.22 2.21", "its_own_atoms'_wavenumbers_cm⁻¹": [358, 246, 194], "formation_energy_eV": {"r²SCAN": -0.84, "HSE06": -0.59, "DD-PBE0": -0.15, "HISS": -0.22, "HSE06, relaxed": -0.56}, "of_which_the_images'_correction_in_r²SCAN_eV": 0.11, "to_add_for_a_free_energy_eV": {"against": "1 bar of F₂ and 0.2 bar of O₂", "100 °C": -0.08}}, {"charge": "−1", "starting_structures": "41, of which 23 shared their charge with a band, or had no bond to hold it", "it_is": "a fluoride ion, with two electrons trapped near it", "its_anions": [{"atom": "F", "its_metals_(and_how_many_O_each_has)": "Ga at 2.01 Å (2 O), Zn at 2.13 Å (4 O), Zn at 2.25 Å (3 O)", "Bader_charge_e": -0.81}], "trapped_electrons": {"of_the_highest_filled_level": "Ga with 2 O has 34% (and gains 0.95 e), Zn with 4 O has 8% (and gains 0.08 e)", "closest_of_those_metals": "Ga–Zn at 2.61 Å, against 2.96 in the perfect film"}, "from_the_chosen_site_Å": 0.13, "film's_change": {"furthest_move": "O by 1.67 Å", "move_over_0.5_Å": "2 O and 1 Zn", "bonds_broken": "1 Ga–O", "bonds_made": "2 In–O, 1 Ga–O and 1 Zn–O"}, "atoms_within_3.5_Å_xyz": "F 0.00 0.00 0.00; Ga 1.75 0.95 -0.31; Zn -1.21 1.74 -0.17; Zn -1.25 -0.70 -1.74; Zn -0.02 -1.89 1.66; O 0.63 2.61 -0.29; O -2.53 0.52 -1.05; O 0.52 -0.42 2.79; O 1.12 -2.70 0.37; O -1.95 -1.83 1.47; O -0.33 0.13 -3.12; O 2.71 0.67 1.45; O -1.02 2.25 1.98; O -1.47 -2.51 -1.37; Zn 0.77 -2.89 -1.47; Ga -0.53 1.04 3.19", "its_own_atoms'_wavenumbers_cm⁻¹": [302, 265, 196], "trapped_electrons'_Kohn–Sham_level_from_the_conduction_edge_eV": {"r²SCAN": -0.26, "HSE06": -0.85, "DD-PBE0": -1.77, "HISS": -1.31, "HSE06, relaxed": -0.93}, "formation_energy_eV": {"r²SCAN": 0.59, "HSE06": 0.49, "DD-PBE0": 0.09, "HISS": 0.4, "HSE06, relaxed": 0.46}, "of_which_the_images'_correction_in_r²SCAN_eV": 0.08, "to_add_for_a_free_energy_eV": {"against": "1 bar of F₂ and 0.2 bar of O₂", "100 °C": -0.08}}], "between_the_charges'_forms_in_r²SCAN_Å": {"+1 and −1": 0.2}, "levels_from_the_conduction_edge_eV": {"(+1/−1)": {"r²SCAN": 0.71, "HSE06": 0.54, "DD-PBE0": 0.12, "HISS": 0.31, "HSE06, relaxed": 0.51}}, "stablest_of_these_charges_at_the_conduction_edge,_before_any_hop": {"r²SCAN": "+1", "HSE06": "+1", "DD-PBE0": "+1", "HISS": "+1", "HSE06, relaxed": "+1"}, "those_methods_agree_on_it": true, "formation_energy_of_this_site's_bare_vacancy,_before_any_settling_elsewhere,_by_charge_eV": {"+2": {"r²SCAN": 3.76, "HSE06": 4.07, "DD-PBE0": 5.03, "HISS": 5.08, "HSE06, relaxed": 4.11}, "0": {"r²SCAN": 4.05, "HSE06": 3.89, "DD-PBE0": 3.99, "HISS": 4.37, "HSE06, relaxed": 3.88}}, "energy_of_filling_it_from_½F₂,_with_electrons_at_the_conduction_edge_eV": {"from charge 0 to +1": {"r²SCAN": -4.89, "HSE06": -4.48, "DD-PBE0": -4.14, "HISS": -4.59, "HSE06, relaxed": -4.44}, "from charge +2 to +1": {"r²SCAN": -4.6, "HSE06": -4.65, "DD-PBE0": -5.17, "HISS": -5.3, "HSE06, relaxed": -4.67}}, "if_it_parts_into_that_vacancy_and_a_distant_ion": {"added_ions_compared_in_this_cell": 2, "formation_energy_of_the_lowest_at_−1_eV": {"r²SCAN": -3.52, "HSE06": -3.53, "DD-PBE0": -4.04, "HISS": -4.12, "HSE06, relaxed": -3.55}, "its_sum_with_the_neutral_vacancy's_eV": {"r²SCAN": 0.53, "HSE06": 0.35, "DD-PBE0": -0.05, "HISS": 0.25, "HSE06, relaxed": 0.33}, "that_sum_over_the_searched_form_at_−1_eV": {"r²SCAN": -0.05, "HSE06": -0.14, "DD-PBE0": -0.15, "HISS": -0.15, "HSE06, relaxed": -0.13}, "level_(+1/−1)_with_that_sum,_from_the_conduction_edge_eV": {"r²SCAN": 0.69, "HSE06": 0.47, "DD-PBE0": 0.05, "HISS": 0.23, "HSE06, relaxed": 0.44}}, "notes": ["At charge −1, in r²SCAN, the highest filled level lies over the conduction edge or within 0.3 eV of it, so in a larger cell the band may take its electrons.", "In r²SCAN, HSE06, DD-PBE0, HISS and relaxed HSE06 it's a shallow donor here, unless the ion can leave its site behind, and this form at −1 is at most metastable."], "note_on_the_runs": "A run of rough relaxations has up to four, with the time of all and the steps of the longest.", "run_times": ["rough r²SCAN relaxations of a search, in our DFT code, 28 runs (154 atoms): 72 to 1,611 s each on 4 vCPUs (AMD EPYC, Intel Xeon).", "relaxations with a learned potential, and not DFT (154 atoms): 7 s on one shared H100.", "r²SCAN relaxation and single point, in our DFT code, 2 runs (154 atoms): 177 to 455 s each on 8 vCPUs (AMD EPYC, Intel Xeon).", "single points in HSE06, DD-PBE0, HISS, with the search for lower states, in our DFT code, 2 runs (154 atoms): 49 to 84 s each on one H100.", "HSE06 relaxation and single point, in our DFT code, 2 runs (154 atoms): 30 to 44 s each on one H100.", "r²SCAN force constants by finite differences, in our DFT code, 3 runs (154 atoms): 154 to 234 s each on 8 vCPUs (AMD EPYC).", "the molecule F₂ in each method, with its modes, in our DFT code (2 atoms): 238 s on 8 vCPUs (AMD EPYC 9755).", "the molecule O₂ in each method, in our DFT code (2 atoms): 270 s on 8 vCPUs (AMD EPYC).", "rough r²SCAN relaxations of a search, in our DFT code (154 atoms): 47 s on 8 vCPUs (AMD EPYC).", "r²SCAN relaxation and single point, in our DFT code (154 atoms): 11 s on one H200.", "single points in HSE06, DD-PBE0, HISS, with the search for lower states, in our DFT code (154 atoms): 47 s on one H200.", "HSE06 relaxation and single point, in our DFT code (154 atoms): 19 s on one H200.", "single points in r²SCAN, HSE06, DD-PBE0, HISS, with the search for lower states, in our DFT code (154 atoms): 92 s on one H200.", "single points in HSE06, with the search for lower states, in our DFT code (154 atoms): 34 s on one H200."]}